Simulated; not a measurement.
{"formula": "Sr3SbBO3", "space_group": "P6_3/mmc", "property": "Seebeck coefficient against doping and temperature", "of": {"carriers": "holes"}, "method": {"name": "Boltzmann equation at a constant relaxation time, on HSE06's bands with spin–orbit coupling", "program": "The DFT code and BoltzTraP2 26.3.1", "known_error": "In our only tests with gaps over 1 eV in r²SCAN, on three oxides and TiCoSb, whose gaps reach 2.2 eV, it fell short of all 14 measured coefficients, typically by a third. Our tests had bands that were fitted to HSE06's levels at fewer k-points. Our checks add no k-points between the lines that a note describes, so a value can occasionally be off by several times what they show, above all where many bands cross near an edge, as in a supercell."}, "notes": ["Each mass is that of one parabolic band with as many holes and the same conductivity or Seebeck coefficient.", "The values without an axis are for grains of all orientations side by side.", "While one sign of carrier conducts, the coefficient depends on how the relaxation time changes with energy, and not on its length. The second set of values has scattering in proportion to the density of states, which in doped crystals missed measurements by more, nearly always falling short, and sometimes had the wrong sign.", "Doping only moves the Fermi level in the static crystal's bands, which is crude at 10²¹ per cm³. Phonon drag and polarons are left out, and whether the crystal can be so doped or so heated isn't calculated.", "The remaining notes are on the crystal's structure and ground state.", "The gap in r²SCAN is typically 20 to 30% too narrow, by our tests.", "With spin–orbit coupling a gap in r²SCAN is usually too narrow, so it needn't be nearer the real one than the gap without."], "caution": "Some of these results are doubtful; see the notes after them.", "structure": {"cell": {"a": 5.344, "c": 13.673}, "sites": [["Sr", "2b", 0, 0, 0.25], ["Sr", "4f", "1/3", "2/3", 0.6112], ["Sb", "2a", 0, 0, 0], ["B", "2c", "1/3", "2/3", 0.25], ["O", "6h", 0.4829, 0.9658, 0.25]], "relaxed_in": "r²SCAN", "starting_structure": "a calculated one, made by putting other elements into a structure from the Materials Project or the Crystallography Open Database and relaxing it with the learned potential PET-OMat"}, "values": {"net_doping_per_cm3": [1e+18, 1e+19, 1e+20, 1e+21], "seebeck_coefficient_microvolt_per_K": {"300 K": [546, 351, 186, 107], "600 K": [714, 517, 327, 170], "900 K": [788, 590, 394, 210]}, "seebeck_coefficient_with_scattering_by_density_of_states_microvolt_per_K": {"300 K": [450, 254, 80, 13], "600 K": [584, 387, 197, 69], "900 K": [676, 478, 285, 130]}, "seebeck_coefficient_by_axis_microvolt_per_K": {"a": {"300 K": [538, 343, 175, 87], "600 K": [694, 496, 306, 153], "900 K": [770, 572, 377, 197]}, "c": {"300 K": [614, 421, 267, 162], "600 K": [792, 594, 399, 208], "900 K": [832, 633, 435, 237]}}, "conductivity_over_relaxation_time_1e18_per_ohm_m_s": {"300 K": [0.019, 0.19, 1.6, 10], "600 K": [0.012, 0.11, 1.1, 9.0], "900 K": [0.0091, 0.091, 0.89, 8.1]}, "conductivity_over_relaxation_time_by_axis_1e18_per_ohm_m_s": {"a": {"300 K": [0.026, 0.25, 2.1, 11], "600 K": [0.014, 0.14, 1.3, 9.5], "900 K": [0.0098, 0.098, 0.95, 8.2]}, "c": {"300 K": [0.0061, 0.061, 0.59, 8.0], "600 K": [0.0074, 0.074, 0.75, 8.1], "900 K": [0.0077, 0.077, 0.77, 7.8]}}, "fermi_level_below_the_valence_band_top_eV": {"300 K": [-0.1, -0.04, 0.03, 0.14], "600 K": [-0.28, -0.16, -0.04, 0.1], "900 K": [-0.5, -0.32, -0.14, 0.06]}, "conductivity_mass_in_electron_masses": {"300 K": [1.5, 1.5, 1.8, 2.8], "600 K": [2.4, 2.5, 2.6, 3.1], "900 K": [3.1, 3.1, 3.2, 3.5]}, "seebeck_mass_in_electron_masses": {"300 K": [1.5, 1.5, 1.8, 3.9], "600 K": [2.8, 2.8, 2.9, 3.7], "900 K": [3.3, 3.3, 3.3, 3.5]}, "highest_power_factor_over_relaxation_time_1e10_W_per_m_K2_s": {"300 K": 12, "600 K": 26, "900 K": 36}, "doping_at_that_power_factor_per_cm3": {"300 K": 1e+21, "600 K": 1e+21, "900 K": 1e+21}, "seebeck_coefficient_at_that_power_factor_microvolt_per_K": {"300 K": 107, "600 K": 170, "900 K": 210}, "gap_of_these_bands_eV": 2.76}, "ground_state": {"method": "r²SCAN", "program": "dft", "energy_above_hull_meV_per_atom": 0, "magnetic_order": "none"}, "notes_on_the_results": {"notes": ["HSE06's levels were calculated at every k-point. A rough fit to them, from r²SCAN's bands, served only to choose the first of those k-points.", "The bands have a gap of 2.76 eV, against a gap of 2.44 eV in r²SCAN with spin–orbit coupling.", "The sums count the calculated bands' states within 1.2 eV of the band edges, with BoltzTraP2's limit on the Fermi function's argument (fd._FD_XMAX) set to 60. For the second set, our script finds the mean squared velocity at each energy in bins of 0.005 meV, on up to eight randomly shifted k-meshes.", "BoltzTraP2 interpolated the bands from 119 k-points that symmetry leaves distinct, and misses further points near the edges by about 2 meV. The crystal's lattice planes lie up to 13.7 Å apart, so each k-point near a band edge was put on a line of 12 across the zone, at right angles to those planes. As a check, the sums were repeated with lines of half as many, and with a Fourier series that is smoother from one line to the next, each time with other random shifts. That changes the given tables of Seebeck coefficients and conductivities by 4% or less, with a coefficient's size taken as at least 86 μV/K and at most 500.", "The highest power factor is sought among the dopings of 10¹⁷ to 10²¹ per cm³ that give the coefficient the carriers' own sign, and leave the Fermi level within 0.5 eV of the gap. At 300, 600 and 900 K it is still rising at one of those limits."]}, "run_times": {"this_property": ["r²SCAN+SOC single point with band energies, 4 runs (16 atoms, 50 k-points): from 13 s (bands at 6 k-points) to 41 s (bands at 73 k-points) on 16 vCPUs (AMD EPYC), summing to 86 s.", "Gaussian-process model of a hybrid's correction to the bands, 5 runs: 1 s each on 4 vCPUs (Intel Xeon), summing to 5 s.", "HSE06+SOC single point with band energies, 5 runs (16 atoms, 18 k-points, light settings): from 83 s (bands at 9 k-points) to 2.0 min (bands at 12 k-points) on 32 vCPUs (AMD EPYC), summing to 8.4 min.", "HSE06+SOC single point with band energies, 3 runs (16 atoms, 18 k-points, light settings): from 3.8 min (bands at 43 k-points) to 13 min (bands at 69 k-points) on 32 vCPUs (Intel Xeon), summing to 26 min.", "BoltzTraP2, band interpolation and Boltzmann transport, 3 runs (16 atoms, 12 bands): from 20 s to 22 s (both of those: 119 irreducible k-points) on 4 vCPUs (AMD EPYC), summing to 62 s.", "Together these used 19 vCPU-hours."]}}